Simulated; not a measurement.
{"formula": "SrPuO3", "space_group": "Imma", "property": "band gap", "method": {"name": "HSE06, without phonons or spin–orbit coupling", "program": "dft", "known_error": "We have no test on such magnets, and in our tests on four magnetic dioxides of actinides HSE06 missed the measured gap by 0.3 eV on average."}, "notes": ["Whether the gap is direct is judged in the zone of the magnetic cell, which is twice as large as the crystal's primitive cell and folds its bands.", "Spin–orbit coupling, which is left out, splits a partly filled f shell, and may change this gap markedly.", "The remaining notes are on the crystal's structure and ground state.", "A partly filled 5f shell has several states in r²SCAN, and a calculation can end in one that is up to 0.1 eV per atom above the lowest, with another gap and another ranking of the magnetic orders.", "r²SCAN puts the filled 5f levels of plutonium too high and the empty ones too low, so the real gap may be much wider than r²SCAN's, as it was by 1.5 to 2 eV in our tests of three dioxides.", "r²SCAN can choose the wrong magnetic order, or give one to a crystal that really has none."], "caution": "The crystal's structure or ground state is in some doubt; see the notes after the results.", "values": {"band_gap_eV": 3.09, "gap_type": "direct", "least_direct_gap_eV": 3.09, "band_gap_with_spin_orbit_eV": null}, "structure": {"cell": {"a": 6.063, "b": 8.592, "c": 6.074}, "sites": [["Sr", "4e", 0, 0.25, 0.4763], ["Pu", "4a", 0, 0, 0], ["O", "4e", 0, 0.25, 0.8915], ["O", "8g", 0.25, 0.066, 0.25]], "relaxed_in": "r²SCAN", "starting_structure": "a calculated one from the Alexandria database"}, "ground_state": {"method": "r²SCAN", "program": "dft", "energy_above_hull_meV_per_atom": 42, "band_gap_eV": 0.93, "band_gap_with_spin_orbit_eV": 0.88, "magnetic_order": "antiferromagnetic"}, "notes_on_the_results": {"notes": ["HSE06 with spin–orbit coupling isn't set up here for magnets. The change that the coupling makes in r²SCAN would leave a gap of 3.04 eV, but what it does to this partly filled shell there needn't hold in HSE06.", "The remaining notes are on the crystal's structure and ground state.", "Another structure of this formula, one built by analogy in space group Pnma, lies 20 meV per atom below the crystal.", "The ground state's moments on plutonium are the spins alone, without the orbital moments that spin–orbit coupling brings. The real moments on plutonium, and their order, may be quite different, or they may vanish."]}, "run_times": {"this_property": ["HSE06 single point with band energies, 2 runs (20 atoms, 24 k-points, bands at 4 k-points, spin-polarised): 5.0 to 7.0 min each on 16 vCPUs (Intel Xeon).", "PBEsol+U single point, 2 runs (20 atoms, 8 k-points, spin-polarised): 11 to 15 s each on 4 vCPUs (Intel Xeon).", "PBEsol+U search for the lowest filling of the orbitals (20 atoms, 8 k-points, spin-polarised, light settings): 66 s on 4 vCPUs (Intel Xeon).", "Together these used 3.3 vCPU-hours."]}}